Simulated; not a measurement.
{"material": "amorphous SiO₂/largely crystalline HfO₂ with an oxide layer of 75% Ge and 25% Pa", "family": "dipole layers between amorphous silica and largely crystalline hafnia", "design": {"dopant": "Pa", "codopant": "Ge", "share": 75}, "added_cations_1e14_per_cm2": {"Ge": 5.44, "Pa": 1.81}, "method": "Learned potentials made this structure. NEP89 quenched the two films, and PET-MAD relaxed them, and then, with every mass set to 25 u, melted the middle of the stack at 5000 K, held it at 3200 K for 4.5 ps, cooled it to 1400 K in 9 ps and then to 100 K, and relaxed it. r²SCAN at 500 eV (PAW, Γ point, dipole correction) then relaxed it for up to 12 steps, towards 0.12 eV/Å. Atoms tagged 0 stayed where the potentials put them, and those tagged 2 moved as one body. The undoped stacks' and crystalline oxides' values were calculated beforehand in the DFT code, with the same PAW files. A threshold shift is the vacuum step of a blank, which is the same stack with a layer of HfO₂, less this stack's.", "check_against_measurements": "This method missed its check: for six elements, differences between mean shifts were 0.32 V off, where 0.25 was allowed and predicting no change gives 0.44. That supports a large change's direction, and not its size. The other quantities are unchecked. No measured shift was compared for Ge. No measured shift was compared for Pa.", "limits": "There is no silicon channel, gate metal or fixed charge, and the layer was put at the interface by hand. The potentials have no explicit long-range electrostatics. PET-MAD's energies favour large dipoles more than r²SCAN's do, so it probably exaggerates differences between layers. The slab's free faces can set its gap. The melt's height is fixed by an assumed volume for each oxide, which the added thickness mostly repeats.", "note": "This is one small glass. Its step scatters from glass to glass by 0.6 to 1.2 V, depending on the layer, so only the mean of many is a prediction. A state's shares are as the DFT code divides it among the atoms, and another division would give other shares.", "zero_of_the_shifts": "The blank only adds HfO₂ to HfO₂, which should shift nothing, yet its vacuum step lies 0.26 ± 0.05 V from that of the stack with no layer, for an unknown cause. So the zero of these shifts is unsure by about that much, and those from the blank were mostly more negative than the measured ones. This layer's mean shift is negative from the blank and positive from the stack with no layer, so the calculation doesn't show which way it moves a threshold.", "threshold_shift_of_all_cells_V": {"mean": -0.126, "standard_error": 0.066, "cells": 125, "mean_from_the_stack_with_no_layer": 0.135}, "r2SCAN": {"vacuum_step_hafnia_less_silica_eV": -2.765, "slab_gap_eV": 2.097, "highest_filled_state_shares": {"O": 0.95, "Si": 0.04, "Hf": 0.0, "Ge": 0.0, "Pa": 0.0}, "lowest_empty_state_shares": {"O": 0.08, "Si": 0.0, "Hf": 0.0, "Ge": 0.0, "Pa": 0.91}, "threshold_shift_V": 0.841, "largest_force_left_eV_per_angstrom": 0.097, "dopants": {"Ge": {"effective_coordination_number": 3.96, "oxygen_bond_angstrom": 1.753, "share_of_its_oxygens_on_Si": 0.37, "share_of_its_oxygens_on_Hf": 0.26}, "Pa": {"effective_coordination_number": 4.5, "oxygen_bond_angstrom": 2.114, "share_of_its_oxygens_on_Si": 0.22, "share_of_its_oxygens_on_Hf": 0.33}}, "Si_O_Si_bridges": 44, "oxygens_on_one_Si": 9, "O_O_bonds": 0}, "structure_from_the_learned_potentials": {"cell_angstrom": [10.5, 10.5, 29.0], "elements": "O O O O O Si O Si O O O O Si O Si O Si O Si O O O O Si O Si Si Si O Si O O O Si O Si Si O Si Si O O Si O O Si O Si O O O O O O O Si Si O O O O Si O O O O O O Si O O Si O O O O Hf O Hf Hf Hf Hf O O O O O O O Hf O O O O O O Hf O Hf Hf O O O O O O Hf O O O O Hf O Hf O O O Hf O Hf O O O O Hf O O O O O Hf Hf Hf O O Hf Hf O O Hf O Hf Hf Hf Ge O O Pa Ge O O Ge O O O O Ge Ge Pa O O Ge O O O O O O O", "tags": "1110100010101001100111111110100100011111110100100011001110100000010000101121112222212122212111212212111121221121212122222211221222121111121121121111111111111111111111111", "positions_angstrom": [[3.884, 1.661, 10.273], [2.699, 7.818, 9.842], [6.139, 6.078, 12.077], [7.817, 4.798, 7.863], [0.201, 6.216, 14.055], [1.522, 1.25, 6.112], [5.402, 3.393, 7.606], [4.64, 0.647, 6.244], [7.394, 1.753, 14.093], [2.52, 8.545, 5.292], [4.235, 4.576, 9.658], [1.077, 5.396, 6.593], [4.393, 0.473, 9.299], [9.558, 6.74, 7.824], [8.636, 4.002, 6.707], [9.661, 0.996, 9.402], [3.13, 7.729, 11.404], [3.071, 0.876, 5.998], [10.462, 2.067, 8.466], [4.537, 8.513, 11.768], [10.488, 9.163, 13.713], [7.658, 6.554, 9.864], [1.256, 1.077, 11.196], [10.143, 6.003, 12.56], [0.067, 4.608, 11.907], [0.511, 8.758, 12.217], [5.869, 9.365, 11.361], [1.106, 8.886, 6.01], [8.552, 6.359, 12.534], [4.436, 5.568, 5.611], [0.708, 10.421, 5.55], [0.595, 2.998, 9.62], [4.964, 9.688, 5.61], [10.241, 6.297, 6.405], [1.336, 2.779, 5.507], [8.325, 2.511, 12.962], [3.276, 4.706, 11.026], [9.174, 1.508, 12.004], [2.696, 1.804, 11.422], [10.186, 0.769, 10.945], [3.287, 6.199, 11.843], [9.716, 5.07, 9.659], [2.011, 4.146, 6.139], [10.163, 9.668, 11.195], [1.316, 8.785, 7.636], [4.153, 4.334, 8.091], [1.904, 5.225, 10.08], [5.995, 3.208, 6.082], [0.04, 7.7, 5.627], [4.352, 5.691, 7.232], [0.232, 7.251, 11.723], [2.141, 8.755, 12.247], [7.597, 3.036, 5.976], [9.241, 5.176, 5.738], [2.974, 10.228, 9.113], [0.543, 4.448, 10.327], [7.419, 6.819, 11.449], [9.753, 3.099, 7.448], [7.165, 8.424, 11.502], [5.626, 4.54, 5.217], [3.855, 8.33, 7.531], [4.02, 8.399, 5.901], [4.667, 7.1, 5.165], [5.421, 1.825, 5.478], [1.115, 1.322, 7.657], [5.588, 10.08, 9.958], [2.792, 3.655, 7.492], [5.012, 0.698, 7.828], [2.661, 8.774, 8.554], [3.067, 4.83, 5.097], [2.344, 3.366, 11.527], [8.626, 5.834, 8.793], [2.325, 8.253, 19.99], [2.252, 3.019, 20.165], [2.236, 2.019, 23.902], [7.47, 0.558, 18.317], [3.982, 9.46, 19.73], [5.887, 3.032, 19.717], [7.486, 8.417, 23.474], [2.234, 5.83, 22.379], [0.486, 8.418, 23.477], [0.486, 3.166, 23.477], [7.486, 6.944, 22.086], [0.588, 1.343, 14.883], [0.485, 9.668, 21.892], [4.783, 1.534, 15.063], [0.486, 1.695, 22.087], [5.737, 7.272, 23.901], [0.486, 4.418, 21.894], [5.757, 6.733, 18.224], [9.234, 9.711, 23.848], [0.564, 0.261, 18.293], [0.475, 8.0, 18.311], [9.38, 6.643, 16.399], [9.235, 2.019, 23.9], [3.848, 2.817, 18.234], [3.986, 8.417, 23.478], [7.485, 1.694, 22.086], [5.596, 1.595, 18.335], [5.735, 5.83, 22.379], [3.523, 8.146, 17.666], [7.738, 8.259, 17.98], [5.711, 5.547, 20.229], [5.698, 0.268, 20.208], [2.235, 7.27, 23.903], [9.165, 8.286, 20.043], [5.734, 0.581, 22.376], [9.235, 7.27, 23.902], [6.348, 9.569, 15.201], [6.17, 7.017, 16.285], [3.983, 4.416, 21.896], [0.467, 9.395, 19.792], [7.485, 9.668, 21.891], [2.139, 6.766, 18.582], [3.984, 9.667, 21.893], [1.805, 9.686, 15.861], [2.233, 9.712, 23.851], [2.235, 0.582, 22.377], [0.486, 6.945, 22.088], [9.236, 0.582, 22.376], [5.735, 2.021, 23.901], [5.735, 4.462, 23.853], [9.255, 0.291, 20.196], [9.257, 5.534, 20.254], [7.485, 3.166, 23.477], [3.986, 1.694, 22.088], [5.659, 8.296, 19.505], [3.985, 6.943, 22.09], [7.483, 4.417, 21.894], [2.232, 4.461, 23.854], [7.456, 4.321, 19.853], [9.236, 5.831, 22.378], [7.497, 9.558, 19.712], [3.262, 1.001, 12.734], [2.226, 5.51, 20.213], [2.257, 1.608, 18.703], [3.997, 4.204, 19.755], [9.235, 4.46, 23.85], [2.26, 0.288, 20.256], [9.403, 1.484, 18.33], [5.736, 9.712, 23.85], [0.468, 4.108, 19.77], [9.283, 6.844, 18.586], [3.986, 3.166, 23.478], [5.991, 4.431, 12.65], [3.863, 8.316, 14.742], [1.827, 6.702, 16.307], [7.721, 8.254, 15.731], [2.78, 8.238, 16.055], [6.04, 4.193, 14.424], [5.971, 10.487, 12.514], [6.205, 2.587, 15.122], [0.46, 5.499, 18.318], [0.646, 4.143, 15.85], [7.401, 3.506, 12.076], [9.028, 3.049, 19.592], [0.256, 10.14, 15.147], [0.33, 5.854, 15.732], [4.465, 10.293, 13.956], [3.955, 0.306, 18.218], [6.379, 2.653, 16.849], [10.153, 2.783, 15.32], [0.638, 2.732, 18.276], [9.346, 3.384, 13.904], [7.484, 5.631, 18.334], [4.478, 3.967, 12.063], [3.996, 5.668, 18.307], [9.308, 9.716, 16.026], [9.075, 2.261, 16.554]]}, "structure_after_r2SCAN": {"cell_angstrom": [10.5, 10.5, 29.0], "elements": "O O O O O Si O Si O O O O Si O Si O Si O Si O O O O Si O Si Si Si O Si O O O Si O Si Si O Si Si O O Si O O Si O Si O O O O O O O Si Si O O O O Si O O O O O O Si O O Si O O O O Hf O Hf Hf Hf Hf O O O O O O O Hf O O O O O O Hf O Hf Hf O O O O O O Hf O O O O Hf O Hf O O O Hf O Hf O O O O Hf O O O O O Hf Hf Hf O O Hf Hf O O Hf O Hf Hf Hf Ge O O Pa Ge O O Ge O O O O Ge Ge Pa O O Ge O O O O O O O", "tags": "1110100010101001100111111110100100011111110100100011001110100000010000101121112222212122212111212212111121221121212122222211221222121111121121121111111111111111111111111", "positions_angstrom": [[3.943, 1.606, 10.308], [2.737, 7.815, 9.847], [6.157, 6.028, 12.1], [7.817, 4.798, 7.863], [0.218, 6.202, 14.041], [1.522, 1.25, 6.112], [5.402, 3.393, 7.606], [4.64, 0.647, 6.244], [7.426, 1.678, 14.079], [2.52, 8.545, 5.292], [4.239, 4.566, 9.664], [1.077, 5.396, 6.593], [4.399, 0.438, 9.283], [9.558, 6.74, 7.824], [8.636, 4.002, 6.707], [9.667, 0.99, 9.403], [3.146, 7.704, 11.405], [3.071, 0.876, 5.998], [10.462, 2.067, 8.466], [4.546, 8.513, 11.813], [10.492, 9.104, 13.688], [7.634, 6.525, 9.862], [1.292, 1.04, 11.185], [10.159, 5.974, 12.541], [0.09, 4.571, 11.918], [0.527, 8.726, 12.187], [5.888, 9.316, 11.306], [1.106, 8.886, 6.01], [8.568, 6.32, 12.521], [4.436, 5.568, 5.611], [0.708, 10.421, 5.55], [0.583, 2.992, 9.632], [4.964, 9.688, 5.61], [10.241, 6.297, 6.405], [1.336, 2.779, 5.507], [8.336, 2.456, 12.944], [3.28, 4.681, 11.024], [9.215, 1.468, 12.007], [2.729, 1.775, 11.423], [10.219, 0.748, 10.928], [3.303, 6.178, 11.85], [9.708, 5.093, 9.693], [2.011, 4.146, 6.139], [10.189, 9.644, 11.172], [1.316, 8.785, 7.636], [4.153, 4.334, 8.091], [1.905, 5.213, 10.094], [5.995, 3.208, 6.082], [0.04, 7.7, 5.627], [4.352, 5.691, 7.232], [0.244, 7.22, 11.701], [2.155, 8.725, 12.247], [7.597, 3.036, 5.976], [9.241, 5.176, 5.738], [2.961, 10.23, 9.118], [0.539, 4.442, 10.326], [7.424, 6.766, 11.444], [9.753, 3.099, 7.448], [7.168, 8.371, 11.502], [5.626, 4.54, 5.217], [3.855, 8.33, 7.531], [4.02, 8.399, 5.901], [4.667, 7.1, 5.165], [5.421, 1.825, 5.478], [1.115, 1.322, 7.657], [5.571, 9.959, 9.885], [2.792, 3.655, 7.492], [5.012, 0.698, 7.828], [2.661, 8.774, 8.554], [3.067, 4.83, 5.097], [2.359, 3.331, 11.516], [8.626, 5.834, 8.793], [2.355, 8.123, 19.966], [2.269, 2.888, 20.146], [2.252, 1.86, 23.878], [7.481, 0.454, 18.307], [3.998, 9.341, 19.702], [5.908, 2.914, 19.685], [7.501, 8.258, 23.452], [2.25, 5.672, 22.356], [0.501, 8.259, 23.454], [0.501, 3.008, 23.454], [7.502, 6.785, 22.064], [0.593, 1.261, 14.853], [0.5, 9.51, 21.869], [4.848, 1.377, 15.091], [0.502, 1.536, 22.064], [5.752, 7.113, 23.878], [0.502, 4.26, 21.871], [5.756, 6.608, 18.209], [9.249, 9.552, 23.825], [0.57, 0.144, 18.279], [0.49, 7.878, 18.31], [9.388, 6.529, 16.392], [9.25, 1.86, 23.877], [3.862, 2.707, 18.218], [4.002, 8.258, 23.455], [7.5, 1.535, 22.063], [5.611, 1.493, 18.293], [5.75, 5.672, 22.356], [3.533, 8.026, 17.63], [7.777, 8.168, 17.936], [5.726, 5.42, 20.214], [5.71, 0.139, 20.192], [2.251, 7.111, 23.88], [9.166, 8.158, 20.021], [5.75, 0.422, 22.353], [9.251, 7.111, 23.879], [6.389, 9.428, 15.025], [6.158, 6.973, 16.297], [3.999, 4.258, 21.872], [0.48, 9.274, 19.767], [7.5, 9.509, 21.868], [2.16, 6.648, 18.558], [3.999, 9.508, 21.87], [1.754, 9.571, 15.902], [2.248, 9.553, 23.828], [2.25, 0.423, 22.354], [0.501, 6.786, 22.065], [9.251, 0.423, 22.352], [5.751, 1.862, 23.878], [5.75, 4.304, 23.83], [9.269, 0.163, 20.172], [9.272, 5.405, 20.231], [7.501, 3.007, 23.454], [4.001, 1.536, 22.065], [5.677, 8.182, 19.463], [4.0, 6.784, 22.068], [7.499, 4.259, 21.871], [2.248, 4.302, 23.831], [7.474, 4.198, 19.826], [9.251, 5.672, 22.355], [7.509, 9.438, 19.678], [3.293, 0.986, 12.759], [2.239, 5.378, 20.185], [2.272, 1.493, 18.687], [4.01, 4.077, 19.732], [9.25, 4.301, 23.827], [2.277, 0.158, 20.231], [9.414, 1.37, 18.298], [5.751, 9.553, 23.827], [0.481, 3.988, 19.739], [9.299, 6.72, 18.564], [4.001, 3.007, 23.455], [5.997, 4.366, 12.636], [3.821, 8.313, 14.711], [1.836, 6.595, 16.289], [7.733, 8.169, 15.724], [2.763, 8.138, 16.029], [6.033, 4.092, 14.409], [5.978, 10.471, 12.428], [6.228, 2.493, 15.108], [0.477, 5.382, 18.294], [0.656, 4.055, 15.82], [7.398, 3.438, 12.06], [9.036, 2.931, 19.558], [0.251, 10.062, 15.125], [0.337, 5.761, 15.696], [4.511, 10.222, 13.866], [3.978, 0.193, 18.202], [6.412, 2.568, 16.839], [10.16, 2.703, 15.283], [0.655, 2.616, 18.26], [9.335, 3.347, 13.9], [7.491, 5.526, 18.321], [4.479, 3.933, 12.066], [4.011, 5.543, 18.294], [9.297, 9.644, 16.003], [9.103, 2.164, 16.534]]}, "run_times": ["melt and quench of 2 cells with the learned potential PET-MAD, 64 runs (169 atoms): 3,075 to 6,263 s each on 4 vCPUs (AMD EPYC, Intel Xeon).", "r²SCAN relaxation, 128 runs (169 atoms): 196 to 2,552 s each on 16 vCPUs (AMD EPYC, Intel Xeon).", "HSE06 single point, 4 runs (169 atoms): 433 to 587 s each on 16 vCPUs (AMD EPYC)."]}